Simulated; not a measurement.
{"formula": "AgRhSnS3", "space_group": "Cmcm", "property": "band gap", "method": {"name": "HSE06, without phonons or spin–orbit coupling, but for the values that name the coupling", "program": "dft", "known_error": "In our tests on 13 compounds of Ru, Rh or Os without moments, to which it gave under 2.3 eV, HSE06's gap was always wider than the measured one, by 0.35 eV on average."}, "notes": ["HSE06's band edges were sought on its k-mesh, at points where the ground state's bands lie at or near their edges, and where its own levels pointed to a narrower gap. So a place that symmetry doesn't fix is usually taken from those bands, and is only rough.", "The change that spin–orbit coupling makes to the gap is from HSE06 made self-consistent with it.", "Coordinates of k are in the reciprocal axes of the conventional cell.", "The remaining notes are on the crystal's structure and ground state.", "r²SCAN puts Cu's and Ag's filled d levels too high, so such a compound's gap is typically 0.6 to 1.1 eV too narrow, and can close."], "values": {"band_gap_eV": 0.21, "gap_type": "indirect", "valence_top_at": "near k = (0.08, 1, 0)", "conduction_bottom_at": "near k = (0.47, 1, 0)", "least_direct_gap_eV": 0.65, "least_direct_gap_at": "near k = (0.47, 0, 0)", "band_gap_with_spin_orbit_eV": 0.22, "least_direct_gap_with_spin_orbit_eV": 0.66}, "structure": {"cell": {"a": 3.597, "b": 15.237, "c": 9.158}, "sites": [["Ag", "4c", 0, 0.3072, 0.25], ["Rh", "4a", 0, 0, 0], ["Sn", "4c", 0, 0.6631, 0.25], ["S", "4c", 0, 0.0427, 0.25], ["S", "8f", 0, 0.3975, 0.0247]], "relaxed_in": "r²SCAN", "starting_structure": "a calculated one from the Open Quantum Materials Database"}, "ground_state": {"method": "r²SCAN", "program": "dft", "energy_above_hull_meV_per_atom": 108, "band_gap_eV": 0.0, "band_gap_with_spin_orbit_eV": 0.0, "magnetic_order": "none"}, "run_times": {"this_property": ["HSE06 single point with band energies, 8 runs (12 atoms): from 20 s (24 k-points, bands at 10 k-points) to 40 s (81 k-points, bands at 13 k-points) on 16 vCPUs (AMD EPYC), summing to 3.8 min.", "HSE06 single point, 3 runs (12 atoms): from 12 s (24 k-points) to 25 s (48 k-points) on 16 vCPUs (AMD EPYC), summing to 61 s.", "HSE06+SOC single point with band energies, 3 runs (12 atoms, 48 k-points): from 2.5 min (bands at 10 k-points) to 3.2 min (bands at 9 k-points) on 32 vCPUs (AMD EPYC), summing to 8.3 min.", "Together these used 5.7 vCPU-hours."]}}